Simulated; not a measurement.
{"formula": "Sr2AgSn2", "space_group": "C2/m", "property": "Bader charges", "method": {"name": "r²SCAN, with Bader's analysis of the density", "program": "our DFT code", "known_error": "In our tests on over 100 crystals, our DFT code's and VASP's mean charges of an element differed by 0.01 e in the median, and by about 0.3 e at most, in perchlorates, where our DFT code's match a calculation with all the electrons."}, "notes": ["Sites are numbered by element in the order of the structure's list, and are given only where an element's atoms differ by 0.05 e or more.", "A Bader charge is not an oxidation state: in a salt it's usually smaller, and in an alloy it also counts how the atoms share the space.", "Our own script averages the atoms' charges, and gives any maximum of the density on a bond between two like atoms of a non-metal or metalloid to those atoms.", "Electrons between the atoms, as in an electride, count as an atom's unless the density has a maximum there.", "The values leave out spin–orbit coupling."], "values": {"mean_charges_e": {"Sr": 1.36, "Ag": -0.66, "Sn": -1.03}, "charges_of_unlike_sites_e": {"Sn1": -0.69, "Sn2": -1.37}, "mean_basin_volumes_Å3": {"Sr": 21.6, "Ag": 28.4, "Sn": 40.3}}, "structure": {"cell": {"a": 11.831, "b": 4.901, "c": 11.891, "beta": 118.14}, "sites": [["Sr", "4i", 0.0212, 0, 0.3351], ["Sr", "4i", 0.1883, 0, 0.1083], ["Ag", "4i", 0.2731, 0, 0.6547], ["Sn", "4i", 0.3599, 0, 0.4376], ["Sn", "4i", 0.4835, 0, 0.1153]], "relaxed_in": "r²SCAN", "starting_structure": "a calculated one from the Alexandria database"}, "ground_state": {"method": "r²SCAN", "program": "our DFT code", "energy_above_hull_meV_per_atom": 15, "magnetic_order": "none"}, "run_times": {"this_property": ["Our DFT code, r²SCAN single point with Bader charges (10 atoms, 300 k-points): 16 s on 16 vCPUs (AMD EPYC)."]}}